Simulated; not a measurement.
{"series": "added O (1/4 for each (1×1) cell), on bare close-packed faces of the class: metal", "what_changes": "the material, and with it the slab's cell and thickness", "about": "These values are gathered from the members' own records, and the series may have further members that aren't given here. A pair of members is compared in the methods that have both. The methods disagree on it if two put it in opposite orders, each by more than any stated margin, and it's otherwise too close to tell if one is within that margin. Signs are counted likewise. A percentage is null where the mean size is within the margin. Agreement between methods doesn't show that they're right.", "quantities": [{"quantity": "the mean energy of 1/2 O₂(g) → O(surface), in eV", "methods_and_checks": [{"for": ["bare Ag(111), at 3.5 per nm²", "bare Al(111), at 3.6 per nm²", "bare Au(111), at 3.4 per nm²", "bare Cu(111), at 4.6 per nm²", "bare Ir(111), at 3.9 per nm²", "bare Pd(111), at 3.8 per nm²", "bare Pt(111), at 3.7 per nm²", "bare Rh(111), at 4.0 per nm²", "bare Ru(0001), at 4.0 per nm²"], "about": "r²SCAN+rVV10, on the lowest structures that a search on learned potentials and DFT's relaxations found. A mean or a change counts from the starting surface. RPBE and rev-vdW-DF2 are single points on the r²SCAN+rVV10 structures and lattice, and of those only rev-vdW-DF2 has dispersion. The cell keeps the untreated lattice, so a modified layer can be strained. Energies have no zero-point, thermal or spin–orbit terms, and none is a barrier. Against measurements, r²SCAN+rVV10 overbound atoms on metals by a mean 12% of their bonds (28% for halogens), where RPBE erred by 5%, and its shifts of levels were off by 38%. Both missed our marks."}, {"for": ["bare Co(0001), at 4.8 per nm²", "bare Ni(111), at 4.8 per nm²"], "about": "r²SCAN+rVV10, on the lowest structures that a search on learned potentials and DFT's relaxations found. A mean or a change counts from the starting surface. The cell keeps the untreated lattice, so a modified layer can be strained. Energies have no zero-point, thermal or spin–orbit terms, and none is a barrier. Against measurements, r²SCAN+rVV10 overbound atoms on metals by a mean 12% of their bonds (28% for halogens), where RPBE erred by 5%, and its shifts of levels were off by 38%. Both missed our marks."}], "members": [{"member": "bare Ag(111), at 3.5 per nm²", "note": "The added atoms lie on the surface, and break none of its back bonds.", "r²SCAN+rVV10": -0.6, "RPBE": -0.03, "rev-vdW-DF2": -0.49}, {"member": "bare Al(111), at 3.6 per nm²", "note": "The added atoms lie on the surface, and break none of its back bonds.", "r²SCAN+rVV10": -4.79, "RPBE": -4.03, "rev-vdW-DF2": -4.59}, {"member": "bare Au(111), at 3.4 per nm²", "note": "Back bonds broken in the cell: 6. Added atoms that lie beneath a neighbour: 0. Atoms other than H, N, O, S and halogens that lie over 1.2 Å from the starting places that they best match: 2 Au (up to 1.3 Å).", "r²SCAN+rVV10": -0.13, "RPBE": 0.26, "rev-vdW-DF2": -0.11}, {"member": "bare Co(0001), at 4.8 per nm²", "note": "The added atoms lie on the surface, and break none of its back bonds. Its own record lists a doubt.", "r²SCAN+rVV10": -2.92, "RPBE": -2.25, "rev-vdW-DF2": -2.69}, {"member": "bare Cu(111), at 4.6 per nm²", "note": "The added atoms lie on the surface, and break none of its back bonds.", "r²SCAN+rVV10": -1.89, "RPBE": -1.18, "rev-vdW-DF2": -1.66}, {"member": "bare Ir(111), at 3.9 per nm²", "note": "The added atoms lie on the surface, and break none of its back bonds.", "r²SCAN+rVV10": -1.93, "RPBE": -1.39, "rev-vdW-DF2": -1.86}, {"member": "bare Ni(111), at 4.8 per nm²", "note": "The added atoms lie on the surface, and break none of its back bonds. Its own record lists a doubt.", "r²SCAN+rVV10": -2.57, "RPBE": -1.92, "rev-vdW-DF2": -2.44}, {"member": "bare Pd(111), at 3.8 per nm²", "note": "The added atoms lie on the surface, and break none of its back bonds. Its own record lists a doubt.", "r²SCAN+rVV10": -1.38, "RPBE": -0.87, "rev-vdW-DF2": -1.4}, {"member": "bare Pt(111), at 3.7 per nm²", "note": "The added atoms lie on the surface, and break none of its back bonds. Its own record lists a doubt.", "r²SCAN+rVV10": -1.35, "RPBE": -0.8, "rev-vdW-DF2": -1.28}, {"member": "bare Rh(111), at 4.0 per nm²", "note": "The added atoms lie on the surface, and break none of its back bonds. Its own record lists a doubt.", "r²SCAN+rVV10": -2.27, "RPBE": -1.71, "rev-vdW-DF2": -2.19}, {"member": "bare Ru(0001), at 4.0 per nm²", "note": "The added atoms lie on the surface, and break none of its back bonds.", "r²SCAN+rVV10": -3.28, "RPBE": -2.61, "rev-vdW-DF2": -3.14}], "agreement": {"margin": 0.03, "all methods": {"on_each_member's_sign": {"agree": 9, "disagree": 1, "too_close_to_tell": 1}, "on_each_pair's_order": {"agree": 54, "disagree": 0, "too_close_to_tell": 1}}, "RPBE against r²SCAN+rVV10": {"on_each_member's_sign": {"agree": 9, "disagree": 1, "too_close_to_tell": 1}, "on_each_pair's_order": {"agree": 54, "disagree": 0, "too_close_to_tell": 1}, "mean_difference": 0.598, "mean_absolute_difference_as_percent_of_the_mean_size": 28.5, "mean_absolute_difference_in_changes_between_members_as_percent_of_their_mean_size": 8.1}, "rev-vdW-DF2 against r²SCAN+rVV10": {"on_each_member's_sign": {"agree": 11, "disagree": 0}, "on_each_pair's_order": {"agree": 54, "disagree": 0, "too_close_to_tell": 1}, "mean_difference": 0.115, "mean_absolute_difference_as_percent_of_the_mean_size": 5.6, "mean_absolute_difference_in_changes_between_members_as_percent_of_their_mean_size": 6.4}}}, {"quantity": "the change of the work function, in eV", "methods_and_checks": [{"for": ["bare Ag(111), at 3.5 per nm²", "bare Al(111), at 3.6 per nm²", "bare Cu(111), at 4.6 per nm²", "bare Ir(111), at 3.9 per nm²", "bare Pd(111), at 3.8 per nm²", "bare Pt(111), at 3.7 per nm²", "bare Rh(111), at 4.0 per nm²", "bare Ru(0001), at 4.0 per nm²"], "about": "r²SCAN+rVV10, on the lowest structures that a search on learned potentials and DFT's relaxations found. A mean or a change counts from the starting surface. RPBE and rev-vdW-DF2 are single points on the r²SCAN+rVV10 structures and lattice, and of those only rev-vdW-DF2 has dispersion. The cell keeps the untreated lattice, so a modified layer can be strained. Energies have no zero-point, thermal or spin–orbit terms, and none is a barrier. Against measurements, r²SCAN+rVV10 overbound atoms on metals by a mean 12% of their bonds (28% for halogens), where RPBE erred by 5%, and its shifts of levels were off by 38%. Both missed our marks."}, {"for": ["bare Au(111), at 3.4 per nm²"], "about": "r²SCAN+rVV10, on the lowest structures that a search on learned potentials and DFT's relaxations found. A mean or a change counts from the starting surface. RPBE and rev-vdW-DF2 are single points on the r²SCAN+rVV10 structures and lattice, and of those only rev-vdW-DF2 has dispersion. The cell keeps the untreated lattice, so a modified layer can be strained. Energies have no zero-point, thermal or spin–orbit terms, and none is a barrier. Against measurements, r²SCAN+rVV10 overbound atoms on metals by a mean 12% of their bonds (28% for halogens), where RPBE erred by 5%, and its shifts of levels were off by 38%. Both missed our marks. A rebuilt layer's shift of levels depends on the structure that its search ended in, which all the methods share. In 76 such layers a second search moved it by a mean 22% (0.24 eV) in r²SCAN+rVV10, and by up to 2 eV, with a change of sign. It moved 78 plain overlayers' shifts by a mean 4%, and seven of those by 0.05 to 0.5 eV."}, {"for": ["bare Co(0001), at 4.8 per nm²", "bare Ni(111), at 4.8 per nm²"], "about": "r²SCAN+rVV10, on the lowest structures that a search on learned potentials and DFT's relaxations found. A mean or a change counts from the starting surface. The cell keeps the untreated lattice, so a modified layer can be strained. Energies have no zero-point, thermal or spin–orbit terms, and none is a barrier. Against measurements, r²SCAN+rVV10 overbound atoms on metals by a mean 12% of their bonds (28% for halogens), where RPBE erred by 5%, and its shifts of levels were off by 38%. Both missed our marks."}], "members": [{"member": "bare Ag(111), at 3.5 per nm²", "r²SCAN+rVV10": 1.18, "RPBE": 1.12, "rev-vdW-DF2": 1.1}, {"member": "bare Al(111), at 3.6 per nm²", "r²SCAN+rVV10": -0.07, "RPBE": -0.07, "rev-vdW-DF2": -0.03}, {"member": "bare Au(111), at 3.4 per nm²", "r²SCAN+rVV10": 0.45, "RPBE": 0.41, "rev-vdW-DF2": 0.39}, {"member": "bare Co(0001), at 4.8 per nm²", "note": "Its own record lists a doubt.", "r²SCAN+rVV10": 0.49, "RPBE": 0.6, "rev-vdW-DF2": 0.64}, {"member": "bare Cu(111), at 4.6 per nm²", "r²SCAN+rVV10": 0.83, "RPBE": 0.8, "rev-vdW-DF2": 0.83}, {"member": "bare Ir(111), at 3.9 per nm²", "r²SCAN+rVV10": 0.33, "RPBE": 0.28, "rev-vdW-DF2": 0.28}, {"member": "bare Ni(111), at 4.8 per nm²", "note": "Its own record lists a doubt.", "r²SCAN+rVV10": 0.85, "RPBE": 0.62, "rev-vdW-DF2": 0.64}, {"member": "bare Pd(111), at 3.8 per nm²", "note": "Its own record lists a doubt.", "r²SCAN+rVV10": 0.58, "RPBE": 0.47, "rev-vdW-DF2": 0.45}, {"member": "bare Pt(111), at 3.7 per nm²", "note": "Its own record lists a doubt.", "r²SCAN+rVV10": 0.18, "RPBE": 0.12, "rev-vdW-DF2": 0.11}, {"member": "bare Rh(111), at 4.0 per nm²", "note": "Its own record lists a doubt.", "r²SCAN+rVV10": 0.51, "RPBE": 0.43, "rev-vdW-DF2": 0.42}, {"member": "bare Ru(0001), at 4.0 per nm²", "r²SCAN+rVV10": 0.2, "RPBE": 0.19, "rev-vdW-DF2": 0.19}], "agreement": {"margin": 0.03, "RPBE against r²SCAN+rVV10": {"on_each_member's_sign": {"agree": 11, "disagree": 0}, "on_each_pair's_order": {"agree": 49, "disagree": 1, "too_close_to_tell": 5}, "mean_difference": -0.0509, "mean_absolute_difference_as_percent_of_the_mean_size": 13.8, "mean_absolute_difference_in_changes_between_members_as_percent_of_their_mean_size": 21.4}, "rev-vdW-DF2 against r²SCAN+rVV10": {"on_each_member's_sign": {"agree": 10, "disagree": 0, "too_close_to_tell": 1}, "on_each_pair's_order": {"agree": 48, "disagree": 1, "too_close_to_tell": 6}, "mean_difference": -0.0464, "mean_absolute_difference_as_percent_of_the_mean_size": 15.7, "mean_absolute_difference_in_changes_between_members_as_percent_of_their_mean_size": 25.6}}}]}